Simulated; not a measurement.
{"formula": "SrGeF6", "space_group": "Fm-3m", "property": "relaxed structure and formation energy", "method": {"name": "r²SCAN", "program": "dft", "known_error": "On oxides and halides in our tests, it missed measured formation enthalpies by 0.07 eV per atom and volumes by 1% on average. Its competing phases and elements may have used any of our builds. Put on one zero, their energies agreed within 0.13 meV per atom in nine of ten, but about one magnetic run in fifty ended in another state."}, "notes": ["A learned potential took the relaxation's first steps, and DFT finished it. No distortion of lower symmetry was looked for, except any that an order of spins or orbitals brings, so the crystal may be unstable against one.", "The hull is built from a list of measured and predicted phases of these elements, in the same method. Most of those were relaxed by a learned potential and then loosely by DFT, which in a few left the potential's cell as it was.", "The formation energy is relative to fcc Sr (ferromagnetic in r²SCAN, unlike the real metal; the moments lower that metal by about 8 meV per Sr atom), diamond Ge and F₂ molecules.", "The gap of a halide in r²SCAN is typically 25 to 35% too narrow, by our tests."], "values": {"formation_energy_eV_per_atom": -3.298, "energy_above_hull_meV_per_atom": 33, "cohesive_energy_eV_per_atom": 4.67, "band_gap_eV": 7.29, "gap_is_direct": true, "least_direct_gap_eV": 7.29, "density_g_per_cm3": 3.06, "volume_Å3_per_atom": 18.59, "magnetic_order": "none", "dimensions_of_bonding": 3, "is_polar": false, "nearest_neighbours_Å": {"Ge–F": 1.8, "Sr–F": 2.41}, "neighbours": {"Sr": "6 F at 2.41 Å [SrF₆ octahedron]", "Ge": "6 F at 1.80 Å [GeF₆ octahedron]", "F": "1 Ge at 1.80 Å and 1 Sr at 2.41 Å"}, "lowest_mixture_of_other_formulas": [{"formula": "GeF4", "space_group": "Cmce", "share_of_atoms": 0.625, "formation_energy_eV_per_atom": -2.532, "structure_is_from": "our own calculations"}, {"formula": "SrF2", "space_group": "Fm-3m", "share_of_atoms": 0.375, "formation_energy_eV_per_atom": -4.24, "structure_is_from": "the Materials Project"}], "energy_above_that_mixture_meV_per_atom": -125}, "structure": {"cell": {"a": 8.411}, "sites": [["Sr", "4a", 0, 0, 0], ["Ge", "4b", 0.5, 0.5, 0.5], ["F", "24e", 0.2861, 0, 0]], "relaxed_in": "r²SCAN", "before_relaxation": {"source": "a calculated one from the Open Quantum Materials Database", "space_group": "Fm-3m", "cell": {"a": 8.228}, "sites": [["Sr", "4a", 0, 0, 0], ["Ge", "4b", 0.5, 0.5, 0.5], ["F", "24e", 0.2812, 0, 0]]}}, "notes_on_the_results": {"notes": ["Through its 6 F, Sr shares corners with 6 Ge. Through its 6 F, Ge shares corners with 6 Sr.", "The crystal lies 33 meV per atom above another structure of this formula, one built by analogy with a form of BaGeF₆, in space group R-3m. That structure has a formation energy of −3.331 eV per atom and 12.4 Å³ per atom, and is listed with 8 atoms in its primitive cell. On its own mesh of k-points, that structure's gap is 6.9 eV in r²SCAN.", "The GeF₄ in the mixture lies 4 meV per atom below a measured form, which is in space group I-43m (COD 1530188).", "The relaxed crystal is itself among the listed phases, one from OQMD.", "No moments survive from a start with parallel spins.", "The band gap is direct, at Γ."]}, "run_times": {"relaxation_and_ground_state": ["The learned potential PET-MAD, first guess at the structure, which DFT may not use (8 atoms): 10 s on 4 vCPUs (Intel Xeon).", "r²SCAN single point, 2 runs (8 atoms): 7 s (7×7×7 k-mesh) and 8 s (4×4×4 k-mesh, spin-polarised) on 4 vCPUs (AMD EPYC).", "r²SCAN relaxation (8 atoms, 4×4×4 k-mesh, 5 steps): 9 s on 4 vCPUs (AMD EPYC).", "r²SCAN single point with band energies, 2 runs (8 atoms, 4×4×4 k-mesh): 5 s (bands at 2 k-points) and 9 s (bands at 32 k-points) on 4 vCPUs (AMD EPYC).", "Together these used 3.2 vCPU-minutes."]}}